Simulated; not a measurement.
{"fragment": "Al(CH3)", "formula": "AlCH3", "face": "γ-TiAl(110)", "about": "Part of a network of reactions for the thermal atomic layer deposition of TiAl on itself. The slab was cut from the crystal at rev-vdW-DF2's lattice (a = 2.808, c = 4.064 Å), and is 8.4 Å thick, with its lowest 57% of atoms held and Al outermost. Its indices are those of the usual four-atom cell, whose a is √2 times that one. In rev-vdW-DF2 it had the lowest surface energy, by only 1 to 3%, of 8 endings of 5 low-index faces that aren't polar, each in its smallest cell, at chemical potentials midway between those of the film's equilibria with its two neighbouring solids. In rev-vdW-DF2's tests of this slab with Cl, CO and an adatom, a finer k-mesh than the energies' moved an energy of adsorption by up to 0.02 eV (1.3%), a wider cell (where the site was the same) by 0.02 eV (1.4%), and more held layers by 0.09 eV (6.0%), where the percentages are of those energies' mean size. The film is taken to be this form of the crystal, though it may grow in another, or be amorphous. The clean slab has no moment in rev-vdW-DF2, but r²SCAN+rVV10 has a magnetic state that is 5 meV an atom lower, which isn't used.", "method": "Plane-wave PAW DFT. rev-vdW-DF2 made the structures and vibrations, from starts that learned potentials proposed, and r²SCAN+rVV10, optB88-vdW and RPBE are single points on those structures. optB88-vdW is close kin to rev-vdW-DF2, so their agreement shows little, and RPBE has no dispersion, so it binds large fragments too weakly. A star marks what is adsorbed. Each fragment is alone in its cell on a clean face, where a film that grows is crowded and rough. Energies are electronic, with no zero-point energy unless they say so. The slab is Al48Ti36, with its lowest 48 atoms held, in a cell of 1.37 nm² by 27.5 Å, with a dipole correction. Its k-mesh is 2×2 shifted for structures and 3×3 for energies, which are extrapolated from a Gaussian smearing of 0.2 eV. Each energy had a search for lower electronic states. rev-vdW-DF2's also tested for a magnet, and the other methods have spin only where it found one. Free molecules and solids were relaxed in rev-vdW-DF2 too, in cells and meshes of their own, and each method has one cutoff for them and the slab. Atoms count as bonded within 1.22 times the sum of their covalent radii plus 0.1 Å, and hollows of different stacking aren't told apart. Wavenumbers are with the slab held still, so by the reduced mass the stretch of a bond to one of its atoms is too low, by up to about half where that atom is much the lighter.", "search": "The learned potential PET-MAD relaxed 40 starts, which were made by docking it at random sites. It then tried 16 changes to the lowest. Another learned potential relaxed 96 more starts. DFT relaxed 2 of the proposed structures.", "known_errors": ["Against 9 binding energies of H, O and small molecules on Ru, Rh and Ir, derived from measurements, the mean absolute error was 0.33 eV (29% of the mean size) in rev-vdW-DF2, 0.49 (43%) in r²SCAN+rVV10, 0.33 (29%) in optB88-vdW and 0.29 (25%) in RPBE. In rev-vdW-DF2, all of them were too strong. RPBE's error is mostly that of NH₃ and two alkanes, which it binds too weakly or not at all. In rev-vdW-DF2, 7 differences between them of over 0.2 eV (0.61 on average) were 25% off, and 100% had the right sign. So rev-vdW-DF2 missed our pass mark (0.2 eV and 25%, with differences under 50% off and 85% right in sign). Trends between faces are barely tested. No measured case had a halogen, a precursor or a large ligand, or was on Mo or a compound.", "In all 26 whole reactions that were checked against tabulated enthalpies (of metal halides, carbonyls and RuO₄), all four methods put the way from the gaseous precursor to the film too far uphill, by a mean 1.6 to 1.9 eV a molecule (47% to 57% of the mean size). Their spread doesn't show this error, and how it's shared among the steps is unknown.", "A random 75 early fragments were searched again, about three times as hard and from another seed. In rev-vdW-DF2 that found a state over 0.1 eV lower (3% of a mean formation energy) in 6 of them, by at most 0.8 eV. The larger ones among them had had about 50 to 65 starts on PET-MAD, where later ones have 112."], "formation_energy_eV": {"reaction": "Al(solid) + CH4(g) → Al(CH3)* + 0.5 H2(g)", "rev-vdW-DF2": -0.28, "r²SCAN+rVV10": -0.33, "optB88-vdW": -0.35, "RPBE": -0.04, "range": "0.31 eV, 124% of their mean size (0.07 eV without RPBE)", "signs": "agree"}, "in_rev-vdW-DF2": {"bonded": "Al to 4 Al and 1 Ti", "bonds_to_the_slab_Å": {"Al1–Ti(s)": [2.58], "Al1–Al(s)": [2.84, 2.84, 2.85, 2.85]}, "own_bonds_Å": {"Al1–C2": 1.97, "C2–H3": 1.1, "C2–H4": 1.1, "C2–H5": 1.1}, "bader_charge_e": -0.11, "bader_charges_e": {"Al1": 0.59, "C2": -0.72, "H3": 0.01, "H4": 0.01, "H5": 0.01}, "work_function_eV": {"clean": 4.29, "with_it": 4.21}, "d_band_centre_of_the_bonded_atoms_when_clean_eV": 1.13, "largest_move_of_a_slab_atom_Å": 0.13, "wavenumbers_cm-1": "38 62 84 117 189 215 620 637 642 1168 1396 1397 2935 3012 3016", "poses_and_their_eV_above_it_on_the_structures_mesh": [["Al to 4 Al and 1 Ti", 0.0], ["no bond to the slab", 2.76]], "structure_Å": "Al1 0.00 0.00 1.21; C2 0.01 -0.02 3.18; H3 0.97 0.32 3.58; H4 -0.17 -1.04 3.55; H5 -0.78 0.63 3.59; Ti(s) 0.00 0.01 -1.37; Al(s) 2.16 -1.38 -0.02; Al(s) -2.15 -1.39 -0.02; Al(s) 2.15 1.40 -0.02; Al(s) -2.15 1.40 -0.02"}, "run_times": ["a search for a fragment's poses with the learned potential PET-MAD (89 atoms): 190 s on 16 vCPUs (Intel Xeon).", "relaxations with a learned potential, and not DFT (89 atoms): 12 s on one shared H100.", "rev-vdW-DF2 relaxation of a slab, 3 runs (84 to 89 atoms): 24 to 127 s each on 16 vCPUs (AMD EPYC).", "rev-vdW-DF2 single point on a slab, with a search for lower electronic states, 3 runs (84 to 89 atoms): 22 to 535 s each on 16 vCPUs (AMD EPYC).", "r²SCAN+rVV10 single point on a slab, with a search for lower electronic states, 2 runs (84 to 89 atoms): 122 to 237 s each on 16 vCPUs (AMD EPYC, Intel Xeon).", "optB88-vdW single point on a slab, with a search for lower electronic states, 2 runs (84 to 89 atoms): 37 to 49 s each on 16 vCPUs (AMD EPYC).", "RPBE single point on a slab, with a search for lower electronic states, 2 runs (84 to 89 atoms): 27 to 68 s each on 16 vCPUs (AMD EPYC).", "rev-vdW-DF2 force constants of an adsorbate by finite differences in the DFT code (89 atoms): 914 s on 16 vCPUs (Intel Xeon)."]}